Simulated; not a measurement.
{"title": "The residual resistivity of CoSi2 (fluorite) with P on sites of Si, 12.1 for each 100 of all its sites, which is 18% of its Si sites", "composition, at.%": {"Co": 33.3, "Si": 54.6, "P": 12.1}, "the perfect crystal": "CoSi2 (fluorite), Fm-3m (225)", "series": ["The residual resistivity of CoSi2 (fluorite) with P on sites of Si", "The residual resistivity of CoSi2 (fluorite) with defects, about 12 for each 100 of all the crystal's sites", "The residual resistivity of silicides with P on sites of Si, about 12 for each 100 of all the crystal's sites"], "method": "The Kubo–Greenwood formula, summed by our own script on the levels and velocities of plane-wave PAW DFT in VASP 6.6.1, in r²SCAN, PBEsol and LDA, all on structures that PBEsol relaxed at 400 eV on 2×2×2 k-points. Each method has one self-consistent run on each cell, on 8 other inequivalent k-points, at 400 eV, with a Gaussian smearing of 0.1 eV and the PBE PAW datasets Si, P and Co. These cells have no spin, since PBEsol, begun with parallel moments, had kept none over 0.15 μB by the end of its relaxation, though its iterations can lose weak ones. A periodic cell conducts perfectly by itself, so each one's conductivity, as a mean over directions, was summed with an added scattering rate η of 0.1 to 0.5 eV (a Lorentzian's half width), and fitted to 1/(ρ + aη) + cη. The result is the cells' mean ρ, and the extrapolation is our own. The atoms are at rest, so it leaves out phonons, as well as grain boundaries, surfaces, spin–orbit coupling and localisation beyond the cell.", "structures found by": "Three supercells of different shapes each had 69 Co and 138 Si sites. In each, 25 random Si atoms were replaced by P. Each cell was shaken and relaxed on the learned potential PET-MAD, and PBEsol then relaxed its atoms and its cell. The disorder is frozen in, and wasn't annealed. We didn't calculate whether the crystal would hold so much, or would hold it in this form, so a real film may instead have other defects, clusters or a second phase.", "our tests": "We compared about 680 of our results with about 3 defects for each 100 sites, in PBEsol, with the dilute limit by another method and program, which they needn't match exactly. In hosts with ample carriers, about 530 defects with no spin gave a median of 0.99 times that limit, with four fifths between 0.78 and 1.22 times, and all between 0.3 and 2.5. Another 70 weak scatterers, whose limit is under 5 µΩ·cm, gave 0.8 to 2.3 times, and 34 that were run with spin 0.2 to 1.9. In semimetals and other hosts with few carriers, 46 gave 0.1 to 3.3 times. That leaves out the cases that we call unresolved and ten whose guests lay in another place, and no larger amount was compared. The functionals share these errors, so their spread is no bound on them.", "lab check": "This method narrowly passed its lab check on crystals. r²SCAN (or PBEsol, for three with moments) was off by a factor of 1.32 on average, where our limit for passing is 1.35, against the measured residual resistivities of 21 crystals with 2 to 26% of vacancies or solutes. It gave 0.6 to 1.3 times the measured value, but 3.5 times for one nitride whose perfect crystal is unstable. It put in the right order all ten pairs that differ only in amount, and whose measured values differ by over 20%. None had interstitials or exchanged atoms, and none was of NiAl, TiN, Ru, Mo, Rh or Ir.", "doubts": ["Some of these results are doubtful; see the notes after them."], "results": {"r²SCAN": {"the residual resistivity, in µΩ·cm": 9.4, "the same from each cell alone, µΩ·cm": [7.8, 11.1, 9.3], "the same from η of 0.2 to 0.6 eV, µΩ·cm": 11.4, "the same for the perfect crystal, which should give zero, µΩ·cm": 0.3, "states at the Fermi level, per eV and atom": 0.26, "the perfect crystal's states there": 0.31}, "PBEsol": {"the residual resistivity, in µΩ·cm": 10.3, "the same from each cell alone, µΩ·cm": [9.0, 10.9, 11.0], "the same from η of 0.2 to 0.6 eV, µΩ·cm": 12.7, "the same for the perfect crystal, which should give zero, µΩ·cm": 0.4, "states at the Fermi level, per eV and atom": 0.29, "the perfect crystal's states there": 0.34}, "LDA": {"the residual resistivity, in µΩ·cm": 10.4, "the same from each cell alone, µΩ·cm": [9.5, 10.7, 10.9], "the same from η of 0.2 to 0.6 eV, µΩ·cm": 12.9, "the same for the perfect crystal, which should give zero, µΩ·cm": 0.4, "states at the Fermi level, per eV and atom": 0.29, "the perfect crystal's states there": 0.34}}, "the methods' range, as % of their mean": 10, "the resistivity over the number of defects for each 100 of all the sites, µΩ·cm": {"r²SCAN": 0.78, "PBEsol": 0.85, "LDA": 0.86}, "each element's rough share of the states at the Fermi level within the atoms' spheres, in r²SCAN, %": {"Co": 74, "Si": 20, "P": 6}, "the relaxed cells, in PBEsol": {"density, g/cm³": 5.18, "the perfect crystal's density, g/cm³": 5.09, "swelling over the perfect crystal with as many sites, % by volume (unsure by 0.5 points or more)": -0.7, "the largest principal strain of any cell against the perfect crystal, at equal volumes, % (unsure by up to 2 points)": 0.3, "rms move of the atoms from their sites, Å": 0.06, "shortest and typical distance from an atom of the first element to the nearest of the second, Å": {"P–P": [2.65, 2.78], "P–Co": [2.19, 2.23], "P–Si": [2.57, 2.63], "Co–Co": [3.5, 3.64], "Co–Si": [2.26, 2.28], "Si–Si": [2.56, 2.61]}}, "the first cell": {"vectors, Å": [[5.322, -7.979, 7.954], [-10.614, -7.944, -2.637], [7.956, -7.939, -10.547]], "atoms, Å": [["Si", 1.31, -14.58, -9.24], ["Si", 3.98, -11.86, -6.56], ["Si", 3.95, -11.98, -9.2], ["Si", 6.6, -9.31, -6.66], ["Si", 6.7, -9.26, -9.22], ["Si", -1.36, -14.6, -9.21], ["Si", 1.33, -17.2, -6.56], ["Si", 3.97, -14.53, -3.86], ["Si", 6.66, -11.94, -3.89], ["Si", 6.68, -11.95, -6.5], ["Si", -1.3, -17.22, -6.57], ["Si", 6.66, -14.63, -1.27], ["Si", 6.59, -14.6, -3.87], ["Si", 9.38, -11.96, -1.33], ["Si", 9.28, -11.88, -3.91], ["Si", 1.34, -17.23, -3.99], ["Si", 6.63, -17.25, -1.3], ["Si", 3.96, -6.62, -6.62], ["Si", 9.34, -14.55, -1.3], ["Si", 1.28, -19.9, -1.3], ["Si", 1.36, -19.89, -3.91], ["Si", 4.03, -17.22, -1.23], ["Si", 1.34, -9.27, -6.56], ["Si", -1.39, -14.58, -6.62], ["Si", 1.34, -11.88, -6.64], ["Si", 3.93, -9.29, -3.93], ["Si", 3.99, -9.26, -6.54], ["Si", -4.0, -14.56, -6.63], ["Si", -4.0, -14.6, -9.23], ["Si", -1.34, -11.9, -6.57], ["Si", 1.35, -14.63, -3.9], ["Si", 4.01, -11.94, -3.96], ["Si", 6.6, -9.23, -1.27], ["Si", -1.36, -14.53, -3.95], ["Si", 4.0, -14.6, 1.38], ["Si", 4.02, -14.63, -1.25], ["Si", 6.63, -12.01, 1.36], ["Si", -1.32, -17.26, -1.26], ["Si", 1.42, -14.55, -1.3], ["Si", 6.67, -14.59, 1.37], ["Si", -6.66, -11.9, -6.64], ["Si", 9.29, -11.93, 1.32], ["Si", -3.99, -9.28, -6.58], ["Si", -4.01, -11.91, -6.62], ["Si", -1.33, -9.27, -3.93], ["Si", -1.31, -9.29, -6.57], ["Si", 1.34, -6.6, -3.9], ["Si", -1.36, -11.92, -3.94], ["Si", 1.29, -9.31, -1.29], ["Si", 1.32, -9.24, -3.91], ["Si", 4.0, -6.65, -1.31], ["Si", 3.98, -6.6, -3.93], ["Si", -3.96, -11.91, -3.98], ["Si", 1.4, -11.9, 1.37], ["Si", 1.3, -11.94, -1.24], ["Si", 3.95, -9.31, 1.28], ["Si", 3.96, -9.29, -1.34], ["Si", -3.98, -14.56, -3.97], ["Si", -1.3, -11.9, -1.34], ["Si", 1.37, -14.58, 1.33], ["Si", 3.97, -12.0, 4.02], ["Si", 4.03, -11.94, 1.41], ["Si", 6.66, -9.29, 4.0], ["Si", -1.31, -14.62, 1.32], ["Si", 1.32, -3.96, -3.94], ["Si", -6.63, -9.22, -3.94], ["Si", -1.3, -17.25, 1.33], ["Si", -4.01, -6.6, -4.02], ["Si", -3.99, -9.26, -3.94], ["Si", -1.29, -6.58, -1.27], ["Si", -1.34, -6.64, -3.93], ["Si", 1.26, -3.93, -1.34], ["Si", -1.34, -9.23, 1.34], ["Si", -1.34, -9.26, -1.28], ["Si", 1.3, -6.66, 1.33], ["Si", 1.32, -6.58, -1.27], ["Si", -6.61, -11.91, -1.28], ["Si", -3.97, -9.24, -1.31], ["Si", 1.31, -9.27, 4.0], ["Si", 1.32, -9.29, 1.36], ["Si", 3.99, -6.62, 3.92], ["Si", 3.95, -6.64, 1.31], ["Si", -4.0, -11.98, 1.35], ["Si", -1.28, -14.57, 3.98], ["Si", -4.0, -3.95, -1.3], ["Si", 1.34, -11.95, 3.99], ["Si", 3.98, -9.34, 6.69], ["Si", -3.93, -14.59, 3.99], ["Si", -3.98, -14.6, 1.36], ["Si", -1.31, -11.94, 4.0], ["Si", -9.26, -9.28, -3.98], ["Si", -6.69, -6.66, -1.3], ["Si", -6.61, -9.28, -1.31], ["Si", 3.97, -14.55, -9.18], ["Si", -1.36, -3.97, -1.33], ["Si", -9.27, -9.28, -1.36], ["Si", -3.96, -9.25, 1.35], ["Si", 6.65, -14.6, -6.51], ["Si", -1.32, -6.63, 1.37], ["Si", 9.29, -12.0, -6.52], ["Si", 1.4, -17.21, -9.19], ["Si", -3.92, -11.97, 3.97], ["Si", 6.65, -17.24, -3.91], ["Si", -1.34, -9.31, 3.99], ["Si", 1.36, -6.65, 3.97], ["Si", -6.62, -11.93, 1.31], ["Si", 4.0, -17.27, -6.62], ["Si", 6.65, -19.9, -3.91], ["Si", 9.34, -17.28, -3.93], ["Si", 11.97, -14.59, -1.26], ["Si", 3.98, -19.93, -3.96], ["Si", -1.32, -14.58, -11.84], ["Si", 1.34, -11.91, -9.25], ["P", 4.03, -14.56, -6.52], ["P", -1.33, -17.29, -9.22], ["P", 1.23, -14.54, -6.57], ["P", 3.97, -17.29, -3.93], ["P", -1.34, -11.92, -9.23], ["P", 1.32, -11.96, -3.95], ["P", 3.93, -11.91, -1.29], ["P", 6.65, -9.29, -3.91], ["P", 1.36, -17.26, -1.31], ["P", 6.71, -11.91, -1.28], ["P", -1.33, -17.17, -3.89], ["P", -1.25, -14.59, -1.31], ["P", -4.04, -14.58, -1.3], ["P", 6.62, -9.37, 1.33], ["P", -3.96, -11.88, -1.31], ["P", -6.59, -11.93, -3.92], ["P", -1.35, -11.98, 1.3], ["P", 4.01, -9.26, 3.98], ["P", -3.98, -6.62, -1.31], ["P", 6.56, -11.92, -9.15], ["P", 1.41, -3.97, 1.31], ["P", 9.3, -14.62, -3.92], ["P", 1.34, -19.82, -6.61], ["P", 3.97, -9.25, -9.24], ["P", 12.04, -14.66, -3.93], ["Co", -0.04, -15.98, -10.49], ["Co", 2.66, -13.29, -10.57], ["Co", 5.29, -10.61, -10.44], ["Co", 0.01, -18.54, -7.9], ["Co", 2.65, -15.79, -7.79], ["Co", 5.31, -13.25, -7.81], ["Co", 8.01, -10.68, -7.93], ["Co", 2.66, -18.57, -5.29], ["Co", 5.23, -15.92, -5.2], ["Co", 8.0, -13.32, -5.15], ["Co", 5.25, -18.58, -2.61], ["Co", 8.04, -15.93, -2.61], ["Co", 10.71, -13.3, -2.74], ["Co", -2.64, -13.22, -10.5], ["Co", -2.68, -16.01, -7.93], ["Co", -0.03, -13.23, -7.92], ["Co", 2.69, -10.55, -7.95], ["Co", 5.28, -7.97, -7.97], ["Co", -0.04, -15.87, -5.25], ["Co", 2.62, -13.28, -5.29], ["Co", 5.36, -10.58, -5.21], ["Co", 0.01, -18.49, -2.65], ["Co", 2.69, -15.98, -2.61], ["Co", 5.32, -13.18, -2.51], ["Co", 7.98, -10.54, -2.55], ["Co", 5.35, -15.93, 0.07], ["Co", 7.98, -13.23, -0.04], ["Co", -5.34, -13.24, -7.94], ["Co", -2.67, -10.59, -7.97], ["Co", -2.67, -13.24, -5.3], ["Co", 0.04, -10.64, -5.22], ["Co", 2.65, -7.93, -5.24], ["Co", -2.67, -15.88, -2.53], ["Co", 0.03, -13.27, -2.63], ["Co", 2.62, -10.7, -2.63], ["Co", 5.33, -7.98, -2.66], ["Co", 0.06, -15.93, -0.05], ["Co", 2.72, -13.22, 0.03], ["Co", 5.32, -10.66, -0.03], ["Co", 5.33, -13.29, 2.72], ["Co", 7.92, -10.61, 2.63], ["Co", -5.35, -10.61, -5.25], ["Co", -2.66, -7.96, -5.28], ["Co", -5.26, -13.22, -2.59], ["Co", -2.68, -10.6, -2.6], ["Co", 0.0, -7.93, -2.58], ["Co", 2.69, -5.24, -2.56], ["Co", -2.67, -13.29, -0.07], ["Co", -0.05, -10.64, 0.08], ["Co", 2.64, -7.97, -0.01], ["Co", -2.62, -15.91, 2.66], ["Co", -0.02, -13.23, 2.59], ["Co", 2.71, -10.56, 2.73], ["Co", 5.33, -8.01, 2.6], ["Co", 5.25, -10.57, 5.28], ["Co", -7.92, -10.64, -2.66], ["Co", -5.28, -7.9, -2.61], ["Co", -2.71, -5.33, -2.6], ["Co", -5.25, -10.61, 0.01], ["Co", -2.68, -7.88, 0.01], ["Co", -0.02, -5.19, 0.11], ["Co", -5.36, -13.27, 2.7], ["Co", -2.62, -10.66, 2.6], ["Co", -0.01, -7.96, 2.69], ["Co", 2.64, -5.29, 2.61], ["Co", -2.63, -13.29, 5.32], ["Co", 0.01, -10.62, 5.33], ["Co", 2.73, -7.95, 5.33], ["Co", -5.27, -15.92, 5.3]]}, "notes_on_the_results": {"doubts": ["In r²SCAN, PBEsol and LDA a higher range of η moves the value by over 20%."]}, "run_times": ["relaxations with the learned potential PET-MAD, and not DFT, 4 runs (207 atoms): 39 to 48 s each on 4 vCPUs (AMD EPYC).", "PBEsol test for moments, in VASP, 4 runs (207 atoms): 1,249 to 2,218 s each on 32 vCPUs (AMD EPYC, Intel Xeon).", "PBEsol relaxation, in VASP, 4 runs (207 atoms): 724 to 2,199 s each on 32 vCPUs (AMD EPYC, Intel Xeon).", "r²SCAN single point with optical matrix elements, in VASP, 6 runs (207 atoms): 1,661 to 2,803 s each on 32 vCPUs (AMD EPYC, Intel Xeon).", "PBEsol single point with optical matrix elements, in VASP, 6 runs (207 atoms): 1,045 to 4,024 s each on 32 vCPUs (AMD EPYC, Intel Xeon).", "LDA single point with optical matrix elements, in VASP, 6 runs (207 atoms): 1,240 to 1,983 s each on 32 vCPUs (AMD EPYC, Intel Xeon)."]}